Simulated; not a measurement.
{"formula": "Ca2AgZn3Sn4", "space_group": "P-4m2", "property": "orbital make-up of the electronic states", "method": {"name": "r²SCAN, with Löwdin's projections of the states", "program": "our DFT code", "known_error": "In our tests on 61 crystals, our DFT code and VASP agreed within 0.05 eV on a centre and 1 point on a share nine times in ten, but another choice of orbitals often changes a share by 10 to 60% of itself, and typically moves a centre by 0.1 eV, or by 0.3 for an early metal's d and 0.7 for a metal's p."}, "notes": ["Our DFT code projects the states on free atoms' orbitals, made orthogonal by Löwdin's method, and our own script averages over energy, so counts and shares are approximate.", "A shell's centre is the mean energy of the middle 80% of its filled states, over all its element's atoms, and its marks are the means around their 10% and 90% points. Its count includes its share of the bonds, so a formally empty shell has one too.", "In our tests against measurement (in arXiv:1505.05245 and arXiv:2007.11150), r²SCAN put the d states of Zn and Cd 1.6 to 3.2 eV too high.", "Energies are from the Fermi level, and states are counted down to −12 eV, or −17 for Zn 3d, Sn 5s and Sn 5p. A shell may have gaps between its marks, so its centre is a mean and needn't be a level. Weight in a distant band can pull a mark far out, and the centre too.", "Densities of states are of both spins, and are converged to about 5%, except beside narrow peaks and in dips. Those at the Fermi level are averaged over about 0.1 eV, so beside a steep edge they take in its tail.", "The rest of the states lies in shells that aren't named, such as most elements' outer s, or in no orbital, as between the atoms. Most metals' empty p shells aren't projected on, so their neighbours' counts and shares take in part of that weight.", "The empty d shell of Ca is projected on for the shares, and not for the counts.", "The d shell of Ca is wide enough to take in part of the neighbours' states, so its weight at the Fermi level can be too high.", "These states are calculated without spin–orbit coupling, which would split Sn 5p.", "The remaining notes are on the crystal's structure and ground state.", "r²SCAN puts grey tin, the reference for Sn, about 0.1 eV per atom too far below white tin, the metal (against the real difference in Mehl et al., arXiv:2010.07168). So a metal's formation energy can be about 0.1 eV too high for each Sn atom, as our fit to measured intermetallics also finds, with a wide scatter. That changes its energy above the hull only where elemental Sn is a competing phase."], "values": {"filled_shells": {"Ag 4d": {"electrons_per_atom": 9.8, "centre_eV": -5.22, "lower_mark_eV": -5.8, "upper_mark_eV": -4.1}, "Zn 3d": {"electrons_per_atom": 10.0, "centre_eV": -7.82, "lower_mark_eV": -8.2, "upper_mark_eV": -7.5}, "Sn 5s": {"electrons_per_atom": 1.7, "centre_eV": -7.53, "lower_mark_eV": -10.0, "upper_mark_eV": -2.7}, "Sn 5p": {"electrons_per_atom": 3.6, "centre_eV": -2.86, "lower_mark_eV": -6.7, "upper_mark_eV": -0.7}}, "states_at_the_fermi_level_per_eV_per_atom": 0.25, "mean_states_per_eV_per_atom_in_ranges_from_the_fermi_level": {"−1.5 to 0 eV": 0.37, "−0.3 to 0 eV": 0.26, "0 to 0.3 eV": 0.19, "0 to 1.5 eV": 0.3}, "shares_at_the_fermi_level_percent": {"Sn 5p": 58, "Ca 3d": 18, "Sn 5s": 8, "Ag 4d": 3, "Zn 3d": 1, "the rest": 12}, "states_at_the_fermi_level_per_eV_per_atom_of_its_element": {"Ca 3d": 0.23, "Ag 4d": 0.067, "Zn 3d": 0.009, "Sn 5s": 0.048, "Sn 5p": 0.36}}, "structure": {"cell": {"a": 4.513, "c": 11.572}, "sites": [["Ca", "2g", 0, 0.5, 0.2364], ["Ag", "1a", 0, 0, 0], ["Zn", "1b", 0.5, 0.5, 0], ["Zn", "2g", 0, 0.5, 0.6409], ["Sn", "1c", 0.5, 0.5, 0.5], ["Sn", "1d", 0, 0, 0.5], ["Sn", "2g", 0, 0.5, 0.8623]], "relaxed_in": "r²SCAN", "starting_structure": "a calculated one from the Alexandria database"}, "ground_state": {"method": "r²SCAN", "program": "our DFT code", "energy_above_hull_meV_per_atom": 50, "magnetic_order": "none"}, "notes_on_the_results": {"notes": ["Within 1.5 eV of the Fermi level the density of states, per eV and atom and averaged over about 0.1 eV, is highest (0.59) at the upper end of that range. Within 1.5 eV of the Fermi level it is lowest (0.11) at +0.30 eV."]}, "run_times": {"this_property": ["Our DFT code, r²SCAN single point with density of states, 2 runs (10 atoms, 192 k-points, 1,350-point k-mesh for the density of states): 33 to 35 s each on 16 vCPUs (AMD EPYC).", "Of these, the runs added for the analysis of the shells (methods run: r²SCAN) used 8.8 vCPU-minutes.", "Of these, the runs added for the analysis of the Fermi level (methods run: r²SCAN) used 9.3 vCPU-minutes.", "A calculation may also rest on runs that weren't added for it."]}}